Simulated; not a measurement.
{"formula": "Ba4Nb2TeO12", "space_group": "R3m", "property": "point defect", "of": {"defect": "interstitial O"}, "method": {"name": "r²SCAN supercell at one k-point, searched from several starting structures in PBEsol, relaxed in VASP, given its energies by single points in our DFT code, corrected for its size, and set against HSE06's band edges", "program": "VASP 6.6.1 for the supercells' structures, with our DFT code for their energies, our DFT code for the band edges and the permittivity, our DFT code for the search for higher spins, and pydefect 0.10.1 for the correction", "known_error": "This sort of defect wasn't checked systematically, but donors' levels deeper than 0.1 eV were 0.4 eV from measured ones on average, and anion vacancies' 0.6 eV; formation energies were 0.5 eV off for Schottky and Frenkel pairs, nearly all in halides, and a like calculation of neutral oxygen vacancies was 0.8 eV off. All those tests but the oxygen vacancies' had VASP's energies for the supercells, and not our DFT code's. For those energies the cells weren't relaxed again in our DFT code, which would usually change the energies only slightly. A capture's relaxation and emission peak are more sensitive to that."}, "notes": ["Charges from +4 to −2 were calculated, in a supercell of 57 atoms whose images lie 10.0 Å apart. There, at one mean-value k-point, away from Γ, VASP relaxed 25 defect structures with PBEsol, and then, with r²SCAN, the best at each charge that the defect held. A relaxation stops, often at its first step in the second functional, once it is predicted to gain under 4 meV more in the first or 8 meV in the second, and that gain is counted. One that runs out of steps may have up to 50 meV left. The size correction (after Kumagai and Oba) uses a static permittivity of 17 to 35 by axis.", "The remaining notes are on the crystal's structure and ground state.", "In a wide-gap oxide of Ti, V, Nb, Ta, Mo or W, the gap in r²SCAN is typically 0 to 15% below the measured edge of absorption, by our tests."], "caution": "Some of these results are doubtful; see the notes after them.", "values": {"host_band_gap_eV": 4.43, "stable_charges": null, "transition_levels": [{"charges": "+4/+3", "above_valence_band_eV": null, "below_conduction_band_eV": null}, {"charges": "+3/+2", "above_valence_band_eV": null, "below_conduction_band_eV": null}, {"charges": "+2/+1", "above_valence_band_eV": null, "below_conduction_band_eV": null}, {"charges": "+1/0", "above_valence_band_eV": 1.24, "below_conduction_band_eV": 3.19}, {"charges": "0/-2", "above_valence_band_eV": 2.48, "below_conduction_band_eV": 1.95}], "formation_energy_with_fermi_level_at_valence_band_top_eV": {"+4": null, "+3": -0.22, "+2": null, "+1": 1.24, "0": 2.48, "-1": 5.04, "-2": 7.44}, "formation_energy_with_fermi_level_in_mid_gap_eV": 2.48, "growth_for_these_energies": {"favours_the_defect": "most", "chemical_potentials_from_elements_at_0_K_eV": {"O": -1.1}, "in_equilibrium_with": ["O₂ gas at 1000 K and 1 bar"]}, "opposite_growth": {"chemical_potentials_from_elements_at_0_K_eV": {"O": -1.32}, "in_equilibrium_with": ["solid Ba₃Te₂O₉ from the Materials Project", "solid Ba₃TeO₆ (structure by analogy)", "solid BaTeO₃ from the Materials Project"], "adds_to_formation_energy_eV": 0.22}, "unpaired_electrons": {"+4": null, "+3": 1, "+2": null, "+1": 1, "0": 0, "-2": 0}, "capture_of_a_carrier": {"charge_before": -2, "captures": "hole", "zero_phonon_line_eV": 2.4, "relaxation_energy_eV": null, "mean_phonon_energy_meV": null, "huang_rhys_factor": null, "classical_barrier_to_nonradiative_capture_eV": null, "emission_peak_if_radiative_eV": null, "emission_width_at_300_K_eV": null}}, "structure": {"cell": {"a": 5.793, "c": 28.393}, "sites": [["Ba", "3a", 0, 0, 0], ["Ba", "3a", 0, 0, 0.1478], ["Ba", "3a", 0, 0, 0.4228], ["Ba", "3a", 0, 0, 0.576], ["Nb", "3a", 0, 0, 0.2854], ["Nb", "3a", 0, 0, 0.8642], ["Te", "3a", 0, 0, 0.7063], ["O", "9b", 0.161, 0.839, 0.7402], ["O", "9b", 0.1695, 0.8305, 0.5023], ["O", "9b", 0.1711, 0.8289, 0.9172], ["O", "9b", 0.1721, 0.8279, 0.3299]], "relaxed_in": "r²SCAN", "starting_structure": "a guess, made by putting other elements into another crystal's structure, and relaxing or resizing it with learned potentials"}, "ground_state": {"method": "r²SCAN", "program": "our DFT code", "energy_above_hull_meV_per_atom": 1, "magnetic_order": "none"}, "notes_on_the_results": {"notes": ["Aligned by the mean electrostatic potential, HSE06's valence-band top lies 0.80 eV below r²SCAN's, and its conduction-band bottom 0.33 eV above r²SCAN's, whose gap is 3.31 eV with the supercell's settings. These values leave out spin–orbit coupling, which narrows the ground state's gap by 0.02 eV. Unless it is said below, a deep level stays put while those edges move, so its depth changes by that edge's shift.", "The formation energies and levels are from single points in our DFT code with r²SCAN, at the same k-point, on the structures that VASP relaxed: the perfect cell's and the defect's at charges of +4, +3, +2, +1, 0, −1 and −2. The elements' energies are our DFT code's too, as the chemical potentials are. The structures, the spins, the orbitals that decide which states count and the relaxation that follows a capture are VASP's. So are r²SCAN's own gap and band edges above, and the energy by which the perfect crystal traps a carrier, which therefore compares only roughly with the energies here.", "The level (0/−2) takes more than one electron at once, but there the charge −1 lies 0.08 eV higher, so near that a negative U isn't shown.", "At a charge of −2, it has 1 Te at 1.80 Å and 1 Ba at 2.41 Å, and 3 O atoms have moved 0.8 Å away from it. At a charge of 0, it has 1 O at 1.49 Å, and one O atom has moved 0.7 Å away from it. At a charge of +1, with one unpaired electron and 89% of the atoms' spin on three O, it has 1 O at 1.37 Å. At a charge of +2, with two unpaired electrons and 56% of the atoms' spin on two O, it has 1 O at 1.34 Å. At a charge of +3, with one unpaired electron and 73% of the atoms' spin on two O, it has 2 O at 1.46 Å.", "These energies put the crystal 1 meV per atom above its competing phases of other formulas, which is within the functional's error, so it is taken as level with them, which narrows the chemical potentials' range or fixes them. From its element at 0 K, whatever else that would form, it costs 1.10 eV less.", "Where a closed shell's last filled and first empty orbitals lay close in energy and were at least partly localised, our DFT code relaxed it in r²SCAN both without spin and as a triplet. For the charge of +4, where they lay 0.13 eV apart, the triplet puts a hole into the valence band, and so isn't counted as a state of the defect; its total energy is 0.22 eV lower than the closed shell's. With the true, wider gap the defect might hold such a triplet, so the spin at +4 is unsure in r²SCAN. No state with opposed spins and no net moment was sought.", "For the charge of +4 the higher spin is passed over only for how its spread carriers are counted. With the true, wider gap the defect might hold them otherwise than in r²SCAN, and that spin might then be the lower. So the energy at a charge of +4 turns on that, and isn't settled. That leaves the list of stable charges and the level (+4/+3) unsettled.", "At a charge of −2 the defect can capture a hole from the valence-band top, which frees 2.40 eV. The energy that the atoms then give to phonons is uncertain, since before they move the captured carrier may lie partly in a band, so it isn't given, and nor is what follows from it. Any error in HSE06's gap passes into these energies. This capture is at the level (−1/−2), 2.40 eV above the valence-band top and 2.03 eV below the conduction-band bottom. That isn't among the levels above, since the state at a charge of −1 seems to miss being stable by 0.08 eV (which isn't settled) where it comes nearest. In that state, with one unpaired electron and 53% of the atoms' spin on one O, it has 1 Nb at 1.92 Å, 2 O at 2.13 to 2.15 Å and 2 Ba at 2.50 to 2.60 Å. The hole is taken from its band's edge, though by this method it first traps itself in this crystal, by 0.74 eV, which would lower the zero-phonon line by as much.", "The spin isn't settled, since with no unpaired electrons the charge of +2 lies only about 0.14 eV higher than with two.", "This method gives each carrier all of its band edge's move from r²SCAN to HSE06, or none of it, though a carrier may really take a part. Carriers that several atoms near the defect share are given none, which may leave the calculated state too low at a charge of +4, +3, +2 and +1. So the energy at a charge of +4 or +2 turns on that, and isn't settled. That leaves the list of stable charges and the levels (+4/+3), (+3/+2) and (+2/+1) unsettled.", "These numbers aren't settled, and are only for information. The charges that came out stable are +4, +3, +2, +1, 0 and −2. With the Fermi level at the valence-band top, the formation energy came out at −0.53 eV at a charge of +4 and 0.51 eV at +2. Counted from the valence-band top, the runs put the level (+4/+3) at 0.30 eV, the level (+3/+2) at 0.73 eV and the level (+2/+1) at 0.73 eV.", "O₂ is taken as no richer than at 1000 K and 1 bar, and all else is at 0 K. With the Fermi level less than 0.07 eV above the valence-band top, or less than 0.71 eV below the conduction-band bottom, its energy is below zero, so it would form until it had pushed the Fermi level back.", "By this method, the last hole at a charge of +4, +3 and +2 is bound hardly more deeply, if at all, than one that traps itself in the perfect crystal, which gains 0.74 eV with its self-interaction avoided. So it may belong or pass to the host, and those charges may not be stable. Its structure at a charge of +4 isn't described here, and may differ by bonds that are broken or made. Each charge's spin was chosen at a k-point that splits degenerate levels, and in PBEsol unless another came close there or a triplet was run as above, so a higher one may be the true one. Only its likeliest places were calculated, so a lower one may have been missed. Only the nearest neighbours are listed, so longer bonds may be left out. In such a compound of Nb, HSE06's gap may be too wide as well as too narrow, and the levels' depths err with it. The edges' error also passes into the formation energies of charged states, and of those with a shallow or localised carrier."]}, "run_times": {"this_property": ["Our DFT code, r²SCAN single point (19 atoms, 32 k-points): 12 s on 4 vCPUs (AMD EPYC).", "Our DFT code, HSE06 single point with band energies (19 atoms, 25 k-points, bands at 3 k-points): 44 s on 16 vCPUs (AMD EPYC).", "Our DFT code, r²SCAN single point with band energies (19 atoms, 64 k-points, bands at 4 k-points): 14 s on 4 vCPUs (AMD EPYC).", "Our DFT code, r²SCAN DFPT Γ-point phonons, permittivity and Born charges with their ground state (19 atoms, 32 k-points, further k-points of its own for the field's response): 43 s on 16 vCPUs (AMD EPYC).", "pydefect, finite-size charge corrections, 30 runs: 2 to 3 s each on 4 vCPUs (Intel Xeon), summing to 63 s.", "Our DFT code, r²SCAN relaxation of a supercell's atoms, to compare its spins, 2 runs (58 atoms, 1 k-point): 60 s (4 steps) and 2.8 min (spin-polarised, 6 steps) on 4 vCPUs (Intel Xeon).", "Our DFT code, r²SCAN single point, 8 runs (1 k-point): from 25 s (57 atoms) to 84 s (58 atoms, spin-polarised, charged cell) on 4 vCPUs (Intel Xeon), summing to 7.8 min.", "Its runs, timed or not, include those on the perfect crystal, and any on an element, but not those behind its hull of competing phases."]}}